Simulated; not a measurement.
{"formula": "La2Pd2Ga3", "space_group": "C2/m", "property": "Bader charges", "method": {"name": "r²SCAN, with Bader's analysis of the density", "program": "our DFT code", "known_error": "In our tests on over 100 crystals, our DFT code's and VASP's mean charges of an element differed by 0.01 e in the median, and by about 0.3 e at most, in perchlorates, where our DFT code's match a calculation with all the electrons."}, "notes": ["Sites are numbered by element in the order of the structure's list, and are given only where an element's atoms differ by 0.05 e or more.", "A Bader charge is not an oxidation state: in a salt it's usually smaller, and in an alloy it also counts how the atoms share the space.", "Our own script averages the atoms' charges, and gives any maximum of the density on a bond between two like atoms of a non-metal or metalloid to those atoms.", "Electrons between the atoms, as in an electride, count as an atom's unless the density has a maximum there."], "structure": {"cell": {"a": 10.51, "b": 4.466, "c": 6.875, "beta": 115.49}, "sites": [["La", "4i", 0.352, 0, 0.2272], ["Pd", "4i", 0.3649, 0, 0.7744], ["Ga", "2a", 0, 0, 0], ["Ga", "4i", 0.1192, 0, 0.431]], "relaxed_in": "r²SCAN", "starting_structure": "a calculated one from the Alexandria database"}, "values": {"mean_charges_e": {"La": 1.34, "Pd": -1.0, "Ga": -0.22}, "charges_of_unlike_sites_e": {"Ga1": -0.34, "Ga2": -0.16}, "mean_basin_volumes_Å3": {"La": 22.6, "Pd": 21.8, "Ga": 19.0}}, "ground_state": {"method": "r²SCAN", "program": "our DFT code", "energy_above_hull_meV_per_atom": 83, "magnetic_order": "none"}, "run_times": {"this_property": ["Our DFT code, r²SCAN single point with Bader charges (7 atoms, 672 k-points): 12 s on 16 vCPUs (AMD EPYC)."]}}